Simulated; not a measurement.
{"formula": "K3Nd2AcTe6", "space_group": "C2/m", "property": "relaxed structure and formation energy", "method": {"name": "r²SCAN+rVV10", "program": "our DFT code", "known_error": "On compounds with a large volume per atom in our tests, it missed measured formation enthalpies by 0.06 eV per atom and volumes by 1.7% on average."}, "notes": ["A learned potential took the relaxation's first steps, and DFT finished it. No distortion of lower symmetry was looked for, except any that an order of spins or orbitals brings, so the crystal may be unstable against one.", "The values with spin–orbit coupling rest on a further run, with no atom moved. All the others leave it out. In our tests on six compounds, our DFT code and VASP differed by 0.01 eV per atom on average in the coupling's effect on the formation energy.", "The hull is built from a list of measured and predicted phases of these elements, in the same method. Most of those were relaxed by a learned potential and then loosely by DFT, which in a few left the potential's cell as it was.", "A label such as K1 counts that element's sites, in the structure's order.", "The formation energy is relative to bcc K, double hcp Nd, fcc Ac and trigonal Te.", "Our list of phases has no other structure of this formula, so none was compared.", "Nd is calculated as trivalent, with its 4f electrons held in the core, so their moment and levels are left out. Its PAW file is pslibrary's, regenerated with an added f projector that was set by agreement with VASP.", "Holding 4f in the core leaves false steps in formation energy from one lanthanide to the next. The energy above the hull mostly cancels these steps. A frozen 4f shell overstates the lanthanides' contraction. In our r²SCAN tests against measured cells, insulators' volumes were typically 2% too large with Pr or Nd and 1 to 2% too small with Dy to Tm, against 0.5% too large with Y, La or Lu.", "Actinium has no stable isotope, so this crystal is radioactive.", "The gap in r²SCAN+rVV10 is typically 20 to 30% too narrow, by our tests.", "With spin–orbit coupling a gap in r²SCAN+rVV10 is usually too narrow, so it needn't be nearer the real one than the gap without.", "Its values with spin–orbit coupling are our DFT code's without it, plus the changes that VASP finds in r²SCAN, since our DFT code can't add it with our PAW files that hold 4f electrons in the core."], "structure": {"cell": {"a": 8.078, "b": 13.995, "c": 8.545, "beta": 108.4}, "sites": [["K", "2a", 0, 0, 0], ["K", "4g", 0, 0.3363, 0], ["Nd", "4h", 0, 0.1671, 0.5], ["Ac", "2d", 0, 0.5, 0.5], ["Te", "4i", 0.229, 0, 0.7207], ["Te", "8j", 0.2463, 0.3278, 0.7216]], "relaxed_in": "r²SCAN+rVV10", "before_relaxation": {"source": "a calculated one from the Alexandria database", "space_group": "C2/m", "cell": {"a": 8.135, "b": 14.091, "c": 8.703, "beta": 108.19}, "sites": [["K", "2a", 0, 0, 0], ["K", "4g", 0, 0.3353, 0], ["Nd", "4h", 0, 0.1669, 0.5], ["Ac", "2d", 0, 0.5, 0.5], ["Te", "4i", 0.2283, 0, 0.7171], ["Te", "8j", 0.2446, 0.328, 0.7173]]}}, "values": {"formation_energy_eV_per_atom": -1.699, "energy_above_hull_meV_per_atom": 4, "band_gap_eV": 1.73, "gap_is_direct": false, "least_direct_gap_eV": 2.15, "density_g_per_cm3": 5.07, "volume_Å3_per_atom": 38.19, "magnetic_order_without_4f_moments": "none", "formation_energy_with_spin_orbit_eV_per_atom": -1.682, "band_gap_with_spin_orbit_eV": 1.44, "least_direct_gap_with_spin_orbit_eV": 2.01, "dimensions_of_bonding": 3, "is_polar": false, "nearest_neighbours_Å": {"Nd–Te": 3.2, "Ac–Te": 3.31, "K–Te": 3.45}, "neighbours": {"K1": "6 Te (2 at 3.45 and 4 at 3.55 Å) [KTe₆ octahedron, angles 82 to 98°]", "K2": "6 Te (2 at 3.47, 2 at 3.53 and 2 at 3.55 Å) [KTe₆ octahedron, angles 82 to 99°]", "Nd": "6 Te at 3.20 Å [NdTe₆ octahedron]", "Ac": "6 Te at 3.31 Å [AcTe₆ octahedron, angles 87 to 93°]", "Te1": "2 Nd at 3.20 Å, 1 Ac at 3.31 Å and 3 K (1 at 3.45 and 2 at 3.53 Å)", "Te2": "2 Nd at 3.20 Å, 1 Ac at 3.31 Å and 3 K (1 at 3.47 and 2 at 3.55 Å)"}, "lowest_mixture_of_other_formulas": [{"formula": "KNdTe2", "space_group": "R-3m", "share_of_atoms": 0.667, "formation_energy_eV_per_atom": -1.675, "structure_is_from": "the Materials Project"}, {"formula": "KAcTe2", "space_group": "R-3m", "share_of_atoms": 0.333, "formation_energy_eV_per_atom": -1.76, "structure_is_by_analogy": true}], "energy_above_that_mixture_meV_per_atom": 4}, "notes_on_the_results": {"notes": ["Through its 6 Te, Nd shares edges with 3 Nd and 3 Ac. Through its 6 Te, Ac shares edges with 6 Nd. That count leaves out K.", "No moments survive from a start with parallel spins.", "The band gap is indirect, from Γ to the zone-boundary point k = (0, 1, 0). The least direct gap lies at a point near k = (0, 0.87, 0). Here k is in the reciprocal axes of the conventional cell.", "In VASP's r²SCAN, the gap with spin–orbit coupling is 1.48 eV, against 1.76 eV without it. Its band edges weren't searched for again with spin–orbit coupling, so its gap with that may be too wide."]}, "run_times": {"relaxation_and_ground_state": ["The learned potential PET-OMat, first guess at the structure, which DFT may not use (12 atoms): 10 s on 4 vCPUs (AMD EPYC).", "Our DFT code, r²SCAN+rVV10 single point (12 atoms, 3×3×3 k-mesh, spin-polarised): 2.2 min on 4 vCPUs (Intel Xeon).", "Our DFT code, r²SCAN+rVV10 relaxation, 2 runs (12 atoms): 21 s (100 k-points, 2 steps) and 87 s (3×3×3 k-mesh, 6 steps) on 16 vCPUs.", "Our DFT code, r²SCAN+rVV10 single point with band energies, 3 runs (12 atoms, 3×3×3 k-mesh): from 21 s (bands at 72 k-points) to 32 s (bands at 75 k-points) on 16 vCPUs (Intel Xeon), summing to 76 s."]}}